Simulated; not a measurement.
{"formula": "Pt2Si", "space_group": "I4/mmm", "property": "dilute substitutional solute", "of": {"solute": "Fe"}, "method": {"name": "r²SCAN supercell, relaxed in a fixed cell and corrected for its strain", "program": "our DFT code", "known_error": "In pure non-magnetic metals, plain r²SCAN missed 22 measured heats of solution by 0.13 eV on average and up to 0.5, 32 changes of volume by 0.6 Å³ and up to 3.8, with transition metals' the worst, and 18 bindings with a vacancy by 0.07 eV and up to 0.2, and all three heats at saturation were 0.3 to 0.7 eV too high; no compound was checked."}, "notes": ["One atom of Fe took the place of one of Si or Pt in a supercell of 48 atoms that repeats every 9.9 Å, and the atoms were relaxed in the fixed cell. Each of two unlike sites was calculated.", "No site between the atoms was calculated. Each relaxation kept its starting symmetry, so a lower form with less would have been missed. Zero-point motion and the entropy of vibrations are left out.", "The values leave out spin–orbit coupling."], "structure": {"cell": {"a": 3.945, "c": 5.952}, "sites": [["Pt", "4d", 0, 0.5, 0.25], ["Si", "2a", 0, 0, 0]], "relaxed_in": "r²SCAN", "starting_structure": "a measured one from the Crystallography Open Database"}, "values": {"replaces": "Si", "heat_of_solution_from_its_element_eV": -0.08, "chemical_potential_of_the_replaced_atom_for_that_heat_from_its_element_eV": -1.88, "heat_of_solution_at_saturation_eV": 0.45, "change_of_volume_Å3_per_solute_atom": 2.4, "solute_moment_μB": 3.5}, "ground_state": {"method": "r²SCAN", "program": "our DFT code", "energy_above_hull_meV_per_atom": 0, "magnetic_order": "none"}, "repeats": [{"of": "a solute", "report": ["Fe as a solute, by VASP in r²SCAN, with the atoms where our DFT code left them, and our DFT code's values in brackets: its heat of solution is −0.10 eV (−0.08), its heat at saturation is 0.43 eV (0.45) and it changes the volume by 2.3 Å³ (2.4).", "Only the sites that gave those values were repeated. The repeat keeps the first calculation's atoms and supercell, so it doesn't show whether a lower form was missed, or test the supercell's size. It takes the first calculation's corrections for finer k-points and for the cell's swelling, its bulk modulus, and its chemical potentials as counted from the elements."], "run_times": {"this_calculation": ["Our DFT code, r²SCAN single point (3 atoms, 432 k-points): 3 s on 4 vCPUs (Intel Xeon 6975P-C)."]}}], "notes_on_the_results": {"notes": ["Its heat of solution on Si is −0.08 eV, counted from ferromagnetic bcc Fe (space group Im-3m), so dissolving it gives off heat. That is for the growth of the host that favours the solute most, with a chemical potential, counted from the element at 0 K, of −1.88 eV for Si, in equilibrium with solid Pt₅Si₂ from our own calculations. It would be 0.38 eV on Pt, in the growth that favours each. So those differences aren't site preferences. In a growth in which the host is poorest in Si, the Fe prefers the site of Si to that of Pt by 1.17 eV. In a growth in which the host is poorest in Pt, the Fe prefers the site of Pt to that of Si by 0.95 eV. At saturation the heat on Si is 0.45 eV, with chemical potentials, counted from the elements at 0 K, of −0.40 eV for Fe and −1.75 eV for Si, in equilibrium with solid FePt from the Materials Project and solid FePt₅Si from our own calculations. That heat depends on how stable solid FePt₅Si really is, for which only a predicted structure was used. The higher that is, the less dissolves. r²SCAN puts the magnetic metal Fe too low in energy beside many of its compounds, so a heat that is counted from it may be some tenths of an eV too high, above all where the solute loses its moment.", "Relaxing moves the nearest atoms: 8 Pt by 0.06 Å outwards on average. By the cell's stress and the host's bulk modulus, each atom of Fe would swell the crystal by 2.4 Å³, or 15% of a mean atom's volume. The Fe has a moment of 3.46 μB. A real solute's may fluctuate or be screened, which this calculation can't show, and its size and heat depend on it. The cell has a net moment of 4.22 μB, along the solute's."]}, "run_times": {"this_property": ["Our DFT code, r²SCAN single point, 7 runs: from 9 s (3 atoms, 3,072 k-points) to 3.5 min (48 atoms, 192 k-points, spin-polarised) on 16 vCPUs (AMD EPYC), summing to 7.9 min.", "Our DFT code, r²SCAN relaxation in a fixed cell, 6 runs (48 atoms, 3×3×3 k-mesh): from 20 s (4 steps) to 2.6 min (spin-polarised, 8 steps) on 16 vCPUs (AMD EPYC), summing to 5.0 min.", "Its runs, timed or not, include those on the perfect crystal, but not any shared ones behind its elements' energies and its competing phases."]}}